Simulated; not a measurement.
{"formula": "ScMgNiRh", "space_group": "P4mm", "property": "electric field gradients and quadrupole couplings", "method": {"name": "r²SCAN", "program": "our DFT code", "known_error": "In our tests on 74 crystals, 83 quadrupole couplings of various elements lay typically 10% from the measured ones, and within 25% four times in five, though small ones can be far off."}, "notes": ["The gradients are for atoms at rest. Vzz is the tensor's principal value of largest size. A coupling is the size of eQVzz/h, for the isotope's tabulated quadrupole moment Q (Stone, IAEA, INDC(NDS)-0833, 2021).", "The gradient at Ni is less sure than the known error says. In our repeats of gradients over 0.3 × 10²¹ V/m² that passed our other checks, our DFT code's and VASP's sizes differed by over a quarter at 17 of 48 sites of Ni and 12 of 44 of Ir, against 4% of all others."], "caution": "Some of these results are doubtful; see the notes after them.", "values": {"sites": {"Sc": {"Vzz_1e21_V_per_m2": 1.19, "asymmetry": 0.0, "Vzz_axis": "along c (towards a neighbouring Mg)", "isotope": "45Sc", "quadrupole_coupling_size_MHz": 6.31, "highest_NQR_line_MHz": 1.35}, "Mg": {"Vzz_1e21_V_per_m2": 0.23, "asymmetry": 0.0, "isotope": "25Mg", "quadrupole_coupling_size_MHz": 1.09, "highest_NQR_line_MHz": 0.326}, "Ni": {"Vzz_1e21_V_per_m2": -1.7, "asymmetry": 0.0, "isotope": "61Ni", "quadrupole_coupling_size_MHz": 6.67, "highest_NQR_line_MHz": 3.33}, "Rh": {"Vzz_1e21_V_per_m2": -0.83, "asymmetry": 0.0}}}, "structure": {"cell": {"a": 3.161, "c": 6.076}, "sites": [["Sc", "1a", 0, 0, 0], ["Mg", "1a", 0, 0, 0.4948], ["Ni", "1b", 0.5, 0.5, 0.2513], ["Rh", "1b", 0.5, 0.5, 0.7466]], "relaxed_in": "r²SCAN", "starting_structure": "a calculated one from the Alexandria database"}, "ground_state": {"method": "r²SCAN", "program": "our DFT code", "energy_above_hull_meV_per_atom": 65, "magnetic_order": "none"}, "notes_on_the_results": {"notes": ["At Mg, Ni and Rh, a coarser mesh of k-points may change the gradient by up to a quarter, or by 0.04 × 10²¹ V/m² where it is small."]}, "run_times": {"this_property": ["Our DFT code, r²SCAN single point with electric field gradients (4 atoms, 16,250 k-points): 15 s on 16 vCPUs (AMD EPYC).", "Our DFT code, r²SCAN single point with electric field gradients (4 atoms, 6,498 k-points): 63 s on 4 vCPUs (Intel Xeon).", "Together these used 8.2 vCPU-minutes."]}}